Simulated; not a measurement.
{"formula": "InSiTe3", "space_group": "P-31m", "property": "point defect", "of": {"defect": "Se on Te's site"}, "method": {"name": "HSE06 supercell at one k-point, with the atoms held where r²SCAN+rVV10 left them after a search in PBEsol, and corrected for its size", "program": "VASP 6.6.1, with our DFT code for the band gap and the permittivities, and pydefect 0.10.1 for the correction", "known_error": "This sort of defect wasn't checked systematically, but donors' levels deeper than 0.1 eV were 0.3 eV from measured ones on average, and anion vacancies' 0.5 eV."}, "notes": ["Charges from +2 to −2 were calculated, in a supercell of 50 atoms whose images lie 10.1 Å apart. There, at one mean-value k-point, away from Γ, VASP relaxed 13 defect structures with PBEsol, and then, with r²SCAN+rVV10, the best at each charge that the defect held. A relaxation stops, often at its first step in the second functional, once it is predicted to gain under 4 meV more in the first or 8 meV in the second, and that gain is counted. One that runs out of steps may have up to 50 meV left. The size correction (after Kumagai and Oba) uses a static permittivity of 9 to 21 by axis.", "An electron that might trap itself beside it wasn't sought. Only the nearest neighbours are listed, so longer bonds may be left out.", "The remaining notes are on the crystal's structure and ground state.", "Without spin–orbit coupling, a narrow gap in r²SCAN+rVV10 of a compound of Sb, Te, Hg or Tl can be too wide as well as too narrow.", "With spin–orbit coupling a gap in r²SCAN+rVV10 is usually too narrow, so it needn't be nearer the real one than the gap without."], "values": {"host_band_gap_eV": 0.95, "stable_charges": [0], "transition_levels": []}, "structure": {"cell": {"a": 7.076, "c": 7.212}, "sites": [["In", "2c", "1/3", "2/3", 0], ["Si", "2e", 0, 0, 0.1602], ["Te", "6k", 0.3389, 0, 0.2627]], "relaxed_in": "r²SCAN+rVV10", "starting_structure": "a calculated one from the Materials Project"}, "ground_state": {"method": "r²SCAN+rVV10", "program": "our DFT code", "energy_above_hull_meV_per_atom": 0, "magnetic_order": "none"}, "notes_on_the_results": {"notes": ["VASP then ran HSE06 on one of the defect's structures and on the perfect cell, with the atoms held. Those are the states that were stable in r²SCAN or might become so, and the hybrid hasn't tested any other charge. The valence-band top is the perfect cell's highest level, moved by r²SCAN's step from its k-point to the true top, and the gap of 1.0 eV is HSE06's by our DFT code. These values leave out spin–orbit coupling, which narrows the ground state's gap by 0.10 eV.", "The defect is neutral at every Fermi level, with no level found in the gap. No positive state was found to be stable in the gap. No negative state was found to be stable in the gap.", "Counting from the valence-band top, the study from r²SCAN+rVV10's energies, in the same gap, has no level in the gap.", "At a charge of 0, it has 1 Si at 2.30 Å and 2 In at 2.87 Å, where Te had 1 Si at 2.51 Å and 2 In at 3.01 Å."]}, "run_times": {"this_property": ["Our DFT code, r²SCAN single point, 2 runs (10 atoms): 5 s (4×4×4 k-mesh) and 7 s (150 k-points) on 4 vCPUs (AMD EPYC).", "Our DFT code, r²SCAN single point with band energies (10 atoms, 81 k-points, bands at 66 k-points): 5 s on 16 vCPUs (AMD EPYC).", "Our DFT code, r²SCAN single point with band energies, 4 runs (10 atoms): from 6 s (4×4×4 k-mesh, bands at 4 k-points) to 8 s (81 k-points, bands at 33 k-points) on 4 vCPUs (AMD EPYC), summing to 29 s.", "Our DFT code, HSE06 single point with band energies (10 atoms, 4×4×4 k-mesh, bands at 3 k-points): 86 s on 16 vCPUs (AMD EPYC).", "Our DFT code, r²SCAN DFPT Γ-point phonons, permittivity and Born charges with their ground state (10 atoms, 81 k-points, 192-point k-mesh for the density and further k-points of its own for the field's response): 76 s on 16 vCPUs (AMD EPYC).", "pydefect, finite-size charge corrections, 12 runs: 3 to 4 s each on 4 vCPUs (AMD EPYC), summing to 38 s.", "Its runs, timed or not, include those on the perfect crystal, and the semilocal search for the defect's structures."]}}